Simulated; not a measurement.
{"material": "amorphous SiO₂/largely crystalline HfO₂ with an oxide layer of 50% Sn and 50% Sr", "family": "dipole layers between amorphous silica and largely crystalline hafnia", "design": {"dopant": "Sr", "codopant": "Sn", "share": 50}, "added_cations_1e14_per_cm2": {"Sn": 3.63, "Sr": 3.63}, "method": "Learned potentials made this structure. NEP89 quenched the two films, and PET-MAD relaxed them, and then, with every mass set to 25 u, melted the middle of the stack at 5000 K, held it at 3200 K for 4.5 ps, cooled it to 1400 K in 9 ps and then to 100 K, and relaxed it. r²SCAN at 500 eV (PAW, Γ point, dipole correction) then relaxed it for up to 12 steps, towards 0.12 eV/Å. Atoms tagged 0 stayed where the potentials put them, and those tagged 2 moved as one body. The undoped stacks' and crystalline oxides' values were calculated beforehand in the DFT code, with the same PAW files. A threshold shift is the vacuum step of a blank, which is the same stack with a layer of HfO₂, less this stack's.", "check_against_measurements": "This method missed its check: for six elements, differences between mean shifts were 0.32 V off, where 0.25 was allowed and predicting no change gives 0.44. That supports a large change's direction, and not its size. The other quantities are unchecked. No measured shift was compared for Sn. Measured with Sr alone, in other stacks: the most negative of five caps of unknown dose (Kirsch et al., Applied Physics Letters, 2008), whose shifts were 0.25 to 0.6 V in size (Sivasubramani et al., VLSI Symposium 2007).", "limits": "There is no silicon channel, gate metal or fixed charge, and the layer was put at the interface by hand. The potentials have no explicit long-range electrostatics. PET-MAD's energies favour large dipoles more than r²SCAN's do, so it probably exaggerates differences between layers. The slab's free faces can set its gap. The melt's height is fixed by an assumed volume for each oxide, which the added thickness mostly repeats.", "note": "This is one small glass. Its step scatters from glass to glass by 0.6 to 1.2 V, depending on the layer, so only the mean of many is a prediction. A state's shares are as the DFT code divides it among the atoms, and another division would give other shares.", "zero_of_the_shifts": "The blank only adds HfO₂ to HfO₂, which should shift nothing, yet its vacuum step lies 0.26 ± 0.05 V from that of the stack with no layer, for an unknown cause. So the zero of these shifts is unsure by about that much, and those from the blank were mostly more negative than the measured ones.", "threshold_shift_of_all_cells_V": {"mean": -0.624, "standard_error": 0.077, "cells": 123, "mean_from_the_stack_with_no_layer": -0.378}, "r2SCAN": {"vacuum_step_hafnia_less_silica_eV": -0.823, "slab_gap_eV": 3.208, "highest_filled_state_shares": {"O": 0.95, "Si": 0.03, "Hf": 0.0, "Sn": 0.0, "Sr": 0.01}, "lowest_empty_state_shares": {"O": 0.56, "Si": 0.01, "Hf": 0.09, "Sn": 0.33, "Sr": 0.01}, "threshold_shift_V": -0.444, "largest_force_left_eV_per_angstrom": 0.117, "dopants": {"Sn": {"effective_coordination_number": 5.31, "oxygen_bond_angstrom": 2.044, "share_of_its_oxygens_on_Si": 0.25, "share_of_its_oxygens_on_Hf": 0.75}, "Sr": {"effective_coordination_number": 5.23, "oxygen_bond_angstrom": 2.516, "share_of_its_oxygens_on_Si": 0.59, "share_of_its_oxygens_on_Hf": 0.53}}, "Si_O_Si_bridges": 42, "oxygens_on_one_Si": 12, "O_O_bonds": 0}, "structure_from_the_learned_potentials": {"cell_angstrom": [10.5, 10.5, 29.0], "elements": "O O Si O O O O O O Si Si O Si Si Si O O O Si O O O Si O O O Si Si O O Si O O O Si O Si O O Si O O O O O Si O Si O Si Si O O Si Si Si O O O O O Si O O O O Si Si O O O O Hf O O Hf Hf O O Hf O O O Hf O O O O O O O O O Hf O O O Hf Hf O O Hf O Hf O O Hf O Hf O Hf O O O Hf O Hf Hf O O O O O Hf Hf O Hf Hf Hf Hf O O O O O O Hf O O O O Hf O O Sn O O Sr O O Sn O Sr O Sn Sn O Sr O O O O Sr O", "tags": "01111011100000101111101111100001011011100010001001100011011011101101010121122121111122211211222211222111122221212111122222112112111111221122222211111111111111111111", "positions_angstrom": [[4.499, 5.243, 7.971], [1.512, 2.55, 10.058], [7.546, 5.079, 12.574], [0.282, 4.745, 18.266], [3.723, 8.232, 12.155], [5.368, 9.921, 7.8], [0.47, 7.476, 17.747], [9.846, 2.16, 11.949], [7.964, 8.621, 12.922], [0.792, 3.009, 8.621], [7.914, 2.068, 6.347], [8.447, 5.785, 8.48], [2.76, 0.124, 5.606], [0.438, 2.083, 5.836], [7.746, 6.218, 9.862], [2.792, 8.955, 5.193], [1.498, 8.221, 10.873], [9.742, 9.647, 11.204], [0.536, 9.003, 11.927], [8.507, 7.495, 10.485], [1.419, 10.137, 12.686], [0.823, 3.657, 5.452], [3.13, 8.19, 10.633], [6.01, 1.271, 9.771], [7.121, 9.646, 10.599], [0.588, 4.404, 11.75], [0.976, 4.302, 13.343], [3.788, 9.513, 7.994], [1.086, 4.467, 7.902], [6.609, 2.054, 5.342], [2.963, 7.455, 6.024], [3.595, 6.839, 9.886], [4.731, 3.863, 5.716], [7.787, 3.582, 13.073], [4.756, 5.795, 9.475], [4.02, 1.155, 5.188], [4.68, 4.601, 12.124], [10.19, 3.968, 14.291], [5.112, 0.166, 12.0], [8.201, 5.135, 7.023], [9.337, 1.757, 5.594], [6.716, 5.608, 6.454], [3.312, 5.418, 12.344], [8.079, 3.522, 7.051], [2.84, 0.066, 7.226], [6.01, 0.874, 8.216], [6.192, 6.564, 9.558], [5.057, 2.26, 5.874], [9.622, 5.495, 6.253], [0.1, 3.117, 10.911], [8.498, 2.143, 12.919], [3.342, 8.028, 7.501], [1.396, 0.926, 5.146], [5.08, 5.308, 6.441], [2.068, 10.118, 14.259], [9.003, 7.626, 13.764], [7.493, 1.018, 7.537], [3.429, 0.451, 14.187], [5.977, 5.478, 12.7], [1.676, 6.366, 6.041], [4.818, 4.528, 10.474], [6.384, 0.495, 11.158], [9.877, 3.287, 9.461], [4.261, 6.503, 5.643], [3.485, 9.46, 9.627], [7.931, 5.072, 10.989], [0.707, 5.04, 6.39], [8.315, 8.868, 11.296], [0.707, 1.94, 7.418], [4.636, 3.156, 12.761], [5.08, 1.998, 7.487], [7.494, 1.197, 12.1], [9.072, 4.658, 22.315], [5.589, 2.174, 19.969], [6.806, 0.133, 17.924], [3.821, 2.071, 23.42], [7.321, 2.072, 23.422], [5.64, 7.409, 19.537], [5.57, 6.02, 23.795], [0.322, 2.272, 15.267], [2.102, 10.151, 20.198], [1.812, 2.06, 19.468], [9.326, 7.436, 19.978], [5.654, 8.972, 18.17], [0.317, 8.795, 22.039], [9.073, 3.216, 23.844], [3.82, 8.794, 22.036], [2.313, 8.546, 14.647], [7.236, 2.569, 18.08], [3.825, 6.072, 21.837], [5.451, 4.922, 20.139], [5.575, 10.138, 20.144], [7.315, 8.793, 22.037], [9.065, 9.907, 22.322], [7.319, 6.074, 21.837], [9.066, 0.772, 23.794], [5.566, 4.494, 16.557], [0.348, 6.256, 19.738], [5.568, 9.91, 22.325], [7.325, 3.544, 22.028], [2.07, 3.213, 23.838], [0.217, 0.722, 19.775], [3.945, 2.543, 18.142], [5.59, 3.754, 18.473], [9.1, 4.901, 20.224], [0.321, 6.074, 21.835], [5.573, 4.66, 22.313], [5.569, 0.775, 23.801], [0.317, 7.317, 23.425], [8.964, 10.234, 20.216], [3.819, 7.318, 23.425], [0.446, 10.004, 18.136], [9.065, 8.462, 23.849], [2.043, 7.445, 19.938], [2.179, 3.663, 18.35], [1.664, 3.234, 16.477], [7.573, 6.578, 19.713], [0.319, 2.071, 23.419], [2.068, 6.018, 23.791], [3.823, 3.542, 22.027], [2.069, 0.772, 23.792], [0.317, 0.823, 21.836], [7.693, 8.099, 18.188], [7.26, 1.008, 19.692], [7.315, 7.318, 23.426], [8.464, 6.124, 13.426], [4.722, 6.312, 16.584], [2.068, 9.905, 22.32], [7.738, 1.363, 16.324], [3.82, 6.341, 19.76], [5.672, 8.076, 16.348], [3.771, 10.138, 18.166], [2.139, 4.888, 20.159], [1.287, 5.79, 13.937], [3.826, 0.823, 21.838], [2.068, 8.461, 23.848], [3.862, 1.037, 19.655], [3.712, 5.121, 18.131], [7.316, 0.824, 21.838], [0.321, 3.543, 22.025], [5.566, 8.465, 23.854], [2.072, 4.657, 22.313], [9.069, 6.02, 23.793], [5.571, 3.218, 23.84], [2.111, 8.868, 18.478], [7.533, 5.188, 18.25], [10.434, 7.939, 13.011], [3.172, 1.49, 11.855], [3.796, 6.142, 14.983], [9.392, 2.81, 16.694], [8.963, 3.749, 18.474], [3.662, 7.606, 17.964], [0.007, 5.681, 15.974], [1.02, 0.399, 15.198], [2.837, 6.963, 13.489], [9.384, 8.719, 17.298], [6.135, 1.227, 15.313], [4.154, 2.701, 15.114], [9.249, 2.103, 19.547], [8.908, 1.596, 14.383], [1.823, 2.945, 13.69], [9.192, 7.694, 15.367], [5.506, 9.688, 14.163], [8.854, 10.281, 16.314]]}, "structure_after_r2SCAN": {"cell_angstrom": [10.5, 10.5, 29.0], "elements": "O O Si O O O O O O Si Si O Si Si Si O O O Si O O O Si O O O Si Si O O Si O O O Si O Si O O Si O O O O O Si O Si O Si Si O O Si Si Si O O O O O Si O O O O Si Si O O O O Hf O O Hf Hf O O Hf O O O Hf O O O O O O O O O Hf O O O Hf Hf O O Hf O Hf O O Hf O Hf O Hf O O O Hf O Hf Hf O O O O O Hf Hf O Hf Hf Hf Hf O O O O O O Hf O O O O Hf O O Sn O O Sr O O Sn O Sr O Sn Sn O Sr O O O O Sr O", "tags": "01111011100000101111101111100001011011100010001001100011011011101101010121122121111122211211222211222111122221212111122222112112111111221122222211111111111111111111", "positions_angstrom": [[4.499, 5.243, 7.971], [1.507, 2.532, 10.044], [7.554, 4.988, 12.548], [0.4, 4.526, 18.141], [3.724, 8.12, 12.135], [5.368, 9.921, 7.8], [0.558, 7.266, 17.631], [9.841, 2.084, 11.884], [8.009, 8.567, 12.886], [0.792, 3.009, 8.621], [7.914, 2.068, 6.347], [8.447, 5.785, 8.48], [2.76, 0.124, 5.606], [0.438, 2.083, 5.836], [7.752, 6.175, 9.867], [2.792, 8.955, 5.193], [1.511, 8.154, 10.796], [9.781, 9.599, 11.164], [0.566, 8.917, 11.869], [8.537, 7.432, 10.493], [1.471, 10.024, 12.637], [0.823, 3.657, 5.452], [3.144, 8.134, 10.608], [5.994, 1.243, 9.774], [7.182, 9.611, 10.537], [0.544, 4.381, 11.705], [0.998, 4.213, 13.273], [3.788, 9.513, 7.994], [1.086, 4.467, 7.902], [6.609, 2.054, 5.342], [2.963, 7.455, 6.024], [3.602, 6.79, 9.862], [4.731, 3.863, 5.716], [7.824, 3.5, 13.062], [4.776, 5.761, 9.473], [4.02, 1.155, 5.188], [4.699, 4.488, 12.077], [10.22, 3.832, 14.212], [5.128, 0.014, 11.939], [8.201, 5.135, 7.023], [9.337, 1.757, 5.594], [6.716, 5.608, 6.454], [3.318, 5.288, 12.306], [8.079, 3.522, 7.051], [2.84, 0.066, 7.226], [6.01, 0.874, 8.216], [6.201, 6.543, 9.584], [5.057, 2.26, 5.874], [9.622, 5.495, 6.253], [0.085, 3.079, 10.882], [8.514, 2.055, 12.874], [3.342, 8.028, 7.501], [1.396, 0.926, 5.146], [5.08, 5.308, 6.441], [2.13, 9.99, 14.198], [9.043, 7.541, 13.7], [7.493, 1.018, 7.537], [3.475, 0.344, 14.118], [5.98, 5.361, 12.694], [1.676, 6.366, 6.041], [4.849, 4.471, 10.434], [6.394, 0.417, 11.125], [9.868, 3.271, 9.436], [4.261, 6.503, 5.643], [3.498, 9.431, 9.628], [7.922, 4.999, 10.962], [0.707, 5.04, 6.39], [8.354, 8.824, 11.263], [0.707, 1.94, 7.418], [4.678, 3.022, 12.663], [5.08, 1.998, 7.487], [7.476, 1.137, 12.074], [9.191, 4.409, 22.172], [5.7, 1.942, 19.836], [6.892, -0.073, 17.792], [3.939, 1.822, 23.277], [7.439, 1.823, 23.279], [5.738, 7.173, 19.406], [5.688, 5.771, 23.652], [0.407, 2.128, 15.153], [2.218, 9.91, 20.055], [1.934, 1.834, 19.333], [9.426, 7.192, 19.842], [5.772, 8.749, 18.046], [0.435, 8.545, 21.896], [9.192, 2.967, 23.701], [3.939, 8.545, 21.893], [2.396, 8.428, 14.601], [7.363, 2.355, 17.985], [3.943, 5.823, 21.694], [5.578, 4.692, 19.997], [5.696, 9.9, 20.002], [7.433, 8.544, 21.894], [9.184, 9.657, 22.179], [7.437, 5.825, 21.694], [9.185, 0.523, 23.651], [5.68, 4.27, 16.424], [0.464, 6.039, 19.607], [5.687, 9.661, 22.182], [7.444, 3.294, 21.885], [2.188, 2.964, 23.695], [0.337, 0.501, 19.641], [4.058, 2.313, 18.009], [5.698, 3.52, 18.343], [9.21, 4.666, 20.087], [0.44, 5.825, 21.692], [5.692, 4.411, 22.17], [5.688, 0.526, 23.658], [0.436, 7.068, 23.282], [9.084, 9.996, 20.056], [3.938, 7.069, 23.282], [0.574, 9.791, 18.0], [9.183, 8.213, 23.706], [2.156, 7.22, 19.805], [2.302, 3.441, 18.222], [1.777, 3.026, 16.352], [7.669, 6.342, 19.582], [0.438, 1.822, 23.276], [2.187, 5.769, 23.648], [3.942, 3.293, 21.884], [2.187, 0.522, 23.649], [0.435, 0.574, 21.692], [7.784, 7.876, 18.069], [7.382, 0.776, 19.563], [7.434, 7.069, 23.283], [8.468, 6.049, 13.379], [4.845, 6.097, 16.459], [2.187, 9.656, 22.177], [7.823, 1.17, 16.215], [3.931, 6.112, 19.631], [5.758, 7.877, 16.206], [3.883, 9.914, 18.03], [2.259, 4.655, 20.018], [1.299, 5.684, 13.913], [3.945, 0.574, 21.694], [2.187, 8.212, 23.704], [3.976, 0.808, 19.513], [3.835, 4.895, 17.997], [7.435, 0.575, 21.695], [0.44, 3.294, 21.882], [5.684, 8.216, 23.711], [2.191, 4.408, 22.17], [9.188, 5.771, 23.65], [5.69, 2.969, 23.697], [2.228, 8.643, 18.341], [7.665, 4.976, 18.104], [10.468, 7.838, 12.936], [3.2, 1.374, 11.773], [3.833, 5.942, 14.912], [9.482, 2.634, 16.578], [9.084, 3.53, 18.363], [3.772, 7.382, 17.838], [-0.089, 5.499, 15.9], [1.069, 0.25, 15.13], [2.86, 6.827, 13.459], [9.483, 8.55, 17.225], [6.22, 1.054, 15.209], [4.253, 2.558, 15.023], [9.375, 1.877, 19.422], [8.965, 1.45, 14.295], [1.843, 2.838, 13.546], [9.257, 7.58, 15.295], [5.514, 9.525, 14.097], [8.982, 10.12, 16.238]]}, "run_times": ["melt and quench of 2 cells with the learned potential PET-MAD, 64 runs (164 atoms): 2,154 to 6,388 s each on 4 vCPUs (AMD EPYC, Intel Xeon).", "r²SCAN relaxation, 127 runs (164 atoms): 113 to 1,072 s each on 16 vCPUs (AMD EPYC, Intel Xeon).", "HSE06 single point, 3 runs (164 atoms): 432 to 1,224 s each on 16 vCPUs (AMD EPYC, Intel Xeon)."]}